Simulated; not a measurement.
{"formula": "BiMg2O2(PO4)", "space_group": "Pnma", "property": "point defect", "of": {"defect": "interstitial H"}, "method": {"name": "HSE06 supercell at one k-point, with the atoms held where r²SCAN left them after a search in PBEsol, and corrected for its size", "program": "VASP 6.6.1, with our DFT code for the band gap and the permittivities, and pydefect 0.10.1 for the correction", "known_error": "Hydrogen's levels were 0.09 eV from measured ones on average in eight semiconductors, though in wide gaps it came out deep where a shallow state is also seen."}, "notes": ["Charges from +1 to −1 were calculated, in a supercell of 80 atoms whose images lie 9.4 Å apart. There, at one mean-value k-point, away from Γ, VASP relaxed eleven defect structures with PBEsol, and then, with r²SCAN, the best at each charge that the defect held. A relaxation stops, often at its first step in the second functional, once it is predicted to gain under 4 meV more in the first or 8 meV in the second, and that gain is counted. One that runs out of steps may have up to 50 meV left. The size correction (after Kumagai and Oba) uses a static permittivity of 7.6 to 16.2 by axis.", "Only its likeliest places were calculated, so a lower one may have been missed. Only the nearest neighbours are listed, so longer bonds may be left out.", "In such a compound of Bi, HSE06's gap may be too wide as well as too narrow, and the levels' depths err with it.", "The remaining notes are on the crystal's structure and ground state.", "With spin–orbit coupling a gap in r²SCAN is usually too narrow, so it needn't be nearer the real one than the gap without."], "caution": "The crystal's structure or ground state is in some doubt; see the notes after the results.", "values": {"host_band_gap_eV": 5.08, "stable_charges": [1, -1], "transition_levels": [{"charges": "+1/-1", "above_valence_band_eV": 3.84, "below_conduction_band_eV": 1.24}]}, "structure": {"cell": {"a": 11.901, "b": 5.286, "c": 7.808}, "sites": [["Bi", "4c", 0.0971, 0.25, 0.0088], ["Mg", "4c", 0.4011, 0.25, 0.1906], ["Mg", "4c", 0.4058, 0.25, 0.7984], ["P", "4c", 0.1983, 0.25, 0.4823], ["O", "4c", 0.2551, 0.25, 0.3068], ["O", "4c", 0.284, 0.25, 0.6274], ["O", "8d", 0.0045, 0.5019, 0.8281], ["O", "8d", 0.1245, 0.0077, 0.4946]], "relaxed_in": "r²SCAN", "starting_structure": "a calculated one from the Materials Project"}, "ground_state": {"method": "r²SCAN", "program": "our DFT code", "energy_above_hull_meV_per_atom": 0, "magnetic_order": "none"}, "notes_on_the_results": {"notes": ["VASP then ran HSE06 on four of the defect's structures and on the perfect cell, with the atoms held. Those are the states that were stable in r²SCAN or might become so, and the hybrid hasn't tested any other charge. The valence-band top is the perfect cell's highest level, moved by r²SCAN's step from its k-point to the true top, and the gap of 5.1 eV is HSE06's by our DFT code. These values leave out spin–orbit coupling, which narrows the ground state's gap by 0.45 eV.", "As the Fermi level rises through the gap, the defect's charge goes from +1 to −1. (+1/−1) lies 3.84 eV above the valence-band top and 1.24 eV below the conduction-band bottom. It takes more than one electron at once (negative U), and there the charge 0 lies 1.13 eV higher by a hydrogen-like estimate.", "Counting from the valence-band top, the study from r²SCAN's energies, in the same gap, has (+1/−1) at 3.63 eV.", "At a charge of +1, it has 2 O at 1.18 to 1.25 Å. At a charge of −1, it has 1 Bi at 1.98 Å, 1 Mg at 2.09 Å and 1 O at 2.32 Å.", "The remaining notes are on the crystal's structure and ground state.", "The ground state's band edges weren't searched for again with spin–orbit coupling, so its gap with that may be too wide.", "Without spin–orbit coupling, a wide gap in r²SCAN of an oxide of Bi is typically within about 10% of the measured edge of absorption."]}, "run_times": {"this_property": ["Our DFT code, r²SCAN single point (40 atoms, 24 k-points): 18 s on 4 vCPUs (AMD EPYC).", "Our DFT code, HSE06 single point with band energies (40 atoms, 18 k-points, bands at 3 k-points): 3.0 min on 16 vCPUs (AMD EPYC).", "Our DFT code, r²SCAN single point with band energies (40 atoms, 54 k-points, bands at 4 k-points): 22 s on 16 vCPUs (Intel Xeon).", "Our DFT code, r²SCAN DFPT Γ-point phonons, permittivity and Born charges with their ground state (40 atoms, 24 k-points, further k-points of its own for the field's response): 3.3 min on 16 vCPUs (AMD EPYC).", "pydefect, finite-size charge corrections, 20 runs: 2 to 3 s each on 4 vCPUs, summing to 49 s.", "Its runs, timed or not, include those on the perfect crystal, and the semilocal search for the defect's structures."]}}